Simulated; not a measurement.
{"conductor": "Pd2Al3 (D513)", "space_group": "P-3m1 (164)", "shape": "a free-standing (10-10) film with both faces ending in Al", "atoms_in_the_bare_cut's_repeat": "Al25Pd16", "nominal_thickness_nm_at_r²SCAN's_lattice": 3.0, "series": ["The (10-10) films of Pd2Al3 (D513) with both faces ending in Al", "Conductors' bare films of about 3 nm in thickness"], "about": "The ballistic conductance counts the channels that are open along the current, with the atoms at rest. It's the most that this perfect periodic structure could pass, with ideal contacts, and isn't a resistivity: a real line conducts far less once it's longer than a mean free path, and roughness can scatter its surface's states most.", "method": "Plane-wave PAW DFT in VASP, in r²SCAN, PBEsol, RPBE and PBEsol+SOC, at 450 eV, with the datasets Al and Pd, about 15 Å of vacuum and no dipole correction. The structure is r²SCAN's, and in PBEsol and RPBE it's scaled evenly to that method's own bulk volume, without being relaxed again. PBEsol+SOC adds spin–orbit coupling to PBEsol's converged potential, without further self-consistency. The self-consistent run, which gives the work function, has a Gaussian smearing of 0.06 eV, and k-points that span 60 Å or more. In its fixed potential we took the bands and their slopes at 99 k-points in r²SCAN. Our own script then continued each level linearly across its cell of that mesh, found the chemical potential at 300 K, and averaged the number of open channels over the electrons' energies. The bulk's values are calculated likewise, along the same direction. The nominal thickness is that of a layer that holds the conductor's atoms at the bulk's mean volume for an atom. The excess energy is at 0 K, over as much of the bulk crystal as its atoms make, with the rest as Al metal. That is a lower bound, as the conductor may form a richer compound before it can stand beside that element. 1 fΩ m² is 10⁻¹⁵ Ω m², and one quantum is 77.5 µS.", "structure_found_by": "It's a flat cut through the crystal. It keeps r²SCAN's bulk lattice along its plane, in the shortest repeat. PBEsol relaxed all its atoms, both as cut and from a shaken start with no symmetry. The shaken one ended no lower, to within 11 meV, so r²SCAN then relaxed the other. Longer repeats and other packings weren't searched, so it needn't be the lowest form, and a real film might reconstruct or break up. r²SCAN's relaxation has 0.1 eV of smearing, and k-points that span 40 Å or more. With those it also tried a start with parallel moments and one with mixed signs. No moment of 0.1 μB stayed that lowers the cell by 3 meV, so the final runs start with no spin.", "tests": "Our sums gave free electrons' exact conductance within 1% in one, two and three dimensions, but they can miscount at a node or a small gap, usually upwards, unless the mesh there is very fine. Several metals' bulk conductances are within about 1% of those that a second code, our DFT code, gave by another method, and CoSi's and CuAl2's within 3%. A finer mesh moved most tested bulks' by at most about 1%. In seven films, of Cu, Ru, Mo, NiAl, MoP, CoSi and NbAs, a cutoff of 600 eV, 5 Å more vacuum, denser k-points or a finer mesh for the bands moved r²SCAN's conductance by at most 1.1%, its excess energy by 0.4% and its work function by 0.03 eV (0.7%). ", "lab_check": "The conductance hasn't been checked against measurements. The work functions missed our check, on 24 clean faces of ten elements, in films of 1.5 nm or more, against Derry, Kern and Worth's recommended values (as arXiv:1902.07811 quotes them). On average r²SCAN's were 0.28 eV (5.9%) off, PBEsol's 0.20 eV (4.2%) and RPBE's 0.41 eV (8.7%), mostly too low, where our mark was 5%. Their changes between faces were 38 to 43% off, against a mark of 35%, though about 89% had the right sign.", "results": {"r²SCAN": {"ballistic_conductance_along": {"[1-210]": {"in_quanta_of_2e2_over_h_per_nm_of_width": 18.2, "per_area_of_the_cross_section_per_fOhm_m2": 0.471, "the_bulk's_per_fOhm_m2": 0.538, "over_the_bulk's": 0.875, "quanta_with_the_chemical_potential_shifted_by_eV": {"-0.2": 19.3, "-0.1": 19.0, "+0.1": 18.1, "+0.2": 19.3}, "conductivity_over_the_bulk's_if_all_states_had_one_lifetime": 0.747}, "[0001]": {"in_quanta_of_2e2_over_h_per_nm_of_width": 12.7, "per_area_of_the_cross_section_per_fOhm_m2": 0.329, "the_bulk's_per_fOhm_m2": 0.435, "over_the_bulk's": 0.757, "quanta_with_the_chemical_potential_shifted_by_eV": {"-0.2": 13.9, "-0.1": 12.7, "+0.1": 12.5, "+0.2": 13.1}, "conductivity_over_the_bulk's_if_all_states_had_one_lifetime": 0.709}}, "density_of_states_at_the_chemical_potential_per_eV_and_atom_of_the_conductor": 0.225, "the_bulk's_density_of_states": 0.22, "work_function_eV": 4.06, "excess_energy_eV_per_atom": 0.096, "excess_energy_per_nominal_surface_J_m2": 1.45}, "PBEsol": {"lengths_scaled_by": 0.9976, "ballistic_conductance_along": {"[1-210]": {"in_quanta_of_2e2_over_h_per_nm_of_width": 18.5, "per_area_of_the_cross_section_per_fOhm_m2": 0.48, "the_bulk's_per_fOhm_m2": 0.558, "over_the_bulk's": 0.861, "quanta_with_the_chemical_potential_shifted_by_eV": {"-0.2": 19.8, "-0.1": 19.4, "+0.1": 18.7, "+0.2": 20.0}, "conductivity_over_the_bulk's_if_all_states_had_one_lifetime": 0.727}, "[0001]": {"in_quanta_of_2e2_over_h_per_nm_of_width": 13.3, "per_area_of_the_cross_section_per_fOhm_m2": 0.346, "the_bulk's_per_fOhm_m2": 0.46, "over_the_bulk's": 0.752, "quanta_with_the_chemical_potential_shifted_by_eV": {"-0.2": 14.5, "-0.1": 13.4, "+0.1": 13.4, "+0.2": 13.6}, "conductivity_over_the_bulk's_if_all_states_had_one_lifetime": 0.7}}, "density_of_states_at_the_chemical_potential_per_eV_and_atom_of_the_conductor": 0.242, "the_bulk's_density_of_states": 0.239, "work_function_eV": 4.03, "excess_energy_eV_per_atom": 0.098, "excess_energy_per_nominal_surface_J_m2": 1.49}, "RPBE": {"lengths_scaled_by": 1.014, "ballistic_conductance_along": {"[1-210]": {"in_quanta_of_2e2_over_h_per_nm_of_width": 18.3, "per_area_of_the_cross_section_per_fOhm_m2": 0.467, "the_bulk's_per_fOhm_m2": 0.546, "over_the_bulk's": 0.856, "quanta_with_the_chemical_potential_shifted_by_eV": {"-0.2": 19.7, "-0.1": 19.5, "+0.1": 19.0, "+0.2": 20.3}, "conductivity_over_the_bulk's_if_all_states_had_one_lifetime": 0.72}, "[0001]": {"in_quanta_of_2e2_over_h_per_nm_of_width": 13.3, "per_area_of_the_cross_section_per_fOhm_m2": 0.338, "the_bulk's_per_fOhm_m2": 0.456, "over_the_bulk's": 0.742, "quanta_with_the_chemical_potential_shifted_by_eV": {"-0.2": 14.7, "-0.1": 13.6, "+0.1": 13.5, "+0.2": 13.6}, "conductivity_over_the_bulk's_if_all_states_had_one_lifetime": 0.689}}, "density_of_states_at_the_chemical_potential_per_eV_and_atom_of_the_conductor": 0.251, "the_bulk's_density_of_states": 0.251, "work_function_eV": 3.94, "excess_energy_eV_per_atom": 0.082, "excess_energy_per_nominal_surface_J_m2": 1.21}, "PBEsol+SOC": {"lengths_scaled_by": 0.9976, "ballistic_conductance_along": {"[1-210]": {"in_quanta_of_2e2_over_h_per_nm_of_width": 18.5, "per_area_of_the_cross_section_per_fOhm_m2": 0.479, "the_bulk's_per_fOhm_m2": 0.555, "over_the_bulk's": 0.862, "quanta_with_the_chemical_potential_shifted_by_eV": {"-0.2": 19.7, "-0.1": 19.2, "+0.1": 18.7, "+0.2": 19.9}, "conductivity_over_the_bulk's_if_all_states_had_one_lifetime": 0.726}, "[0001]": {"in_quanta_of_2e2_over_h_per_nm_of_width": 13.1, "per_area_of_the_cross_section_per_fOhm_m2": 0.34, "the_bulk's_per_fOhm_m2": 0.449, "over_the_bulk's": 0.756, "quanta_with_the_chemical_potential_shifted_by_eV": {"-0.2": 14.2, "-0.1": 13.2, "+0.1": 13.0, "+0.2": 13.2}, "conductivity_over_the_bulk's_if_all_states_had_one_lifetime": 0.708}}, "density_of_states_at_the_chemical_potential_per_eV_and_atom_of_the_conductor": 0.244, "the_bulk's_density_of_states": 0.239}}, "agreement_on_the_conductance_per_area": {"[1-210]": {"range_across_methods_as_percent_of_their_mean": 3, "it_is": "below the bulk's in every method"}, "[0001]": {"range_across_methods_as_percent_of_their_mean": 5, "it_is": "below the bulk's in every method"}}, "inside_the_film": {"about": "In r²SCAN. The shares of the conductance along [1-210] weigh each state by its projections on the atoms' spheres, which favour d orbitals.", "layers": 25, "spacings_of_the_top_layers_in_the_bulk_and_here_A": [[1.218, 1.175], [1.218, 1.214], [1.218, 1.165]], "percent_of_the_conductance_by_layer_from_the_top": [["Al", 1.1], ["AlPd", 4.6], ["AlPd", 5.3], ["Al", 0.8], ["AlPd", 5.9], ["AlPd", 6.2], ["Al", 0.9], ["AlPd", 6.1], ["AlPd", 5.8], ["Al", 0.9], ["AlPd", 5.9], ["AlPd", 6.2], ["Al", 0.9], ["AlPd", 6.2], ["AlPd", 5.9], ["Al", 0.9], ["AlPd", 5.8], ["AlPd", 6.1], ["Al", 0.9], ["AlPd", 6.2], ["AlPd", 5.9], ["Al", 0.8], ["AlPd", 5.3], ["AlPd", 4.6], ["Al", 1.1]], "surface_states": {"about": "States with over three quarters of their weight within 5 Å of the outermost atoms. We haven't tested which of them are topological.", "percent_of_the_conductance": 0, "percent_of_the_atoms_that_lie_there": 39}}, "structure_in_r²SCAN": {"repeat_A": [[4.2184, 0.0, 0.0], [0.0, 5.1589, 0.0]], "currents'_directions": {"[1-210]": [1.0, 0.0, 0.0], "[0001]": [0.0, 1.0, 0.0]}, "atoms_A": [["Al", 0.0, 0.366, 7.584], ["Pd", 2.109, 0.743, 8.669], ["Al", 2.109, 3.26, 8.849], ["Pd", 0.0, 4.313, 9.927], ["Al", 0.0, 1.801, 10.019], ["Al", 2.109, -0.002, 11.138], ["Pd", 0.0, 0.797, 12.393], ["Al", 0.0, 3.326, 12.383], ["Pd", 2.109, 4.333, 13.582], ["Al", 2.109, 1.816, 13.594], ["Al", 0.0, -0.027, 14.818], ["Pd", 2.109, 0.801, 16.016], ["Al", 2.109, 3.32, 16.031], ["Pd", 0.0, 4.336, 17.241], ["Al", 0.0, 1.814, 17.234], ["Al", 2.109, -0.009, 18.453], ["Pd", 0.0, 0.804, 19.669], ["Al", 0.0, 3.325, 19.667], ["Pd", 2.109, 4.342, 20.887], ["Al", 2.109, 1.825, 20.882], ["Al", 0.0, 0.0, 22.1], ["Pd", 2.109, 0.817, 23.313], ["Al", 2.109, 3.334, 23.318], ["Pd", 0.0, 4.355, 24.531], ["Al", 0.0, 1.834, 24.533], ["Al", 2.109, 0.009, 25.747], ["Pd", 0.0, 0.823, 26.959], ["Al", 0.0, 3.345, 26.966], ["Pd", 2.109, 4.358, 28.184], ["Al", 2.109, 1.839, 28.169], ["Al", 0.0, 0.027, 29.382], ["Pd", 2.109, 0.825, 30.618], ["Al", 2.109, 3.343, 30.606], ["Pd", 0.0, 4.362, 31.807], ["Al", 0.0, 1.833, 31.817], ["Al", 2.109, 0.002, 33.062], ["Pd", 0.0, 0.846, 34.273], ["Al", 0.0, 3.358, 34.181], ["Pd", 2.109, 4.416, 35.531], ["Al", 2.109, 1.899, 35.351], ["Al", 0.0, -0.366, 36.616]]}, "run_times": ["r²SCAN relaxation of a bulk crystal, in VASP, 4 runs (1 to 5 atoms): 12 to 93 s each on 16 vCPUs (AMD EPYC, Intel Xeon).", "r²SCAN bands of a bulk crystal, in VASP (5 atoms): 320 s on 32 vCPUs (AMD EPYC).", "PBEsol relaxation of a bulk crystal, in VASP, 4 runs (1 to 5 atoms): 6 to 89 s each on 16 vCPUs (AMD EPYC).", "PBEsol bands of a bulk crystal, in VASP (5 atoms): 315 s on 32 vCPUs (Intel Xeon).", "RPBE relaxation of a bulk crystal, in VASP, 4 runs (1 to 5 atoms): 6 to 83 s each on 16 vCPUs (AMD EPYC).", "RPBE bands of a bulk crystal, in VASP (5 atoms): 164 s on 32 vCPUs (AMD EPYC).", "PBEsol bands with spin–orbit coupling of a bulk crystal, in VASP (5 atoms): 662 s on 32 vCPUs (AMD EPYC).", "PBEsol relaxation of a film, in VASP, 2 runs (41 atoms): 1,123 to 2,503 s each on 32 vCPUs (AMD EPYC, Intel Xeon).", "r²SCAN relaxation of a film, in VASP (41 atoms): 1,933 s on 32 vCPUs (AMD EPYC).", "r²SCAN single point of a film, in VASP, 2 runs (41 atoms): 3,068 to 3,504 s each on 32 vCPUs (AMD EPYC, Intel Xeon).", "r²SCAN bands of a film, in VASP (41 atoms): 5,145 s on 32 vCPUs (AMD EPYC).", "r²SCAN single point of a bulk crystal, in VASP, 2 runs (1 to 5 atoms): 20 to 521 s each on 16 vCPUs (AMD EPYC).", "PBEsol bands of a film, in VASP (41 atoms): 2,985 s on 32 vCPUs (Intel Xeon).", "PBEsol single point of a bulk crystal, in VASP, 2 runs (1 to 5 atoms): 5 to 360 s each on 16 vCPUs (AMD EPYC).", "RPBE bands of a film, in VASP (41 atoms): 3,624 s on 32 vCPUs (AMD EPYC).", "RPBE single point of a bulk crystal, in VASP, 2 runs (1 to 5 atoms): 37 to 246 s each on 16 vCPUs (AMD EPYC).", "PBEsol bands with spin–orbit coupling of a film, in VASP (41 atoms): 8,618 s on 32 vCPUs (AMD EPYC)."]}